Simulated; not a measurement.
{"formula": "Nb6VMo5", "space_group": "Immm", "property": "Bader charges", "method": {"name": "r²SCAN, with Bader's analysis of the density", "program": "our DFT code", "known_error": "In our tests on over 100 crystals, our DFT code's and VASP's mean charges of an element differed by 0.01 e in the median, and by about 0.3 e at most, in perchlorates, where our DFT code's match a calculation with all the electrons."}, "notes": ["Sites are numbered by element in the order of the structure's list, and are given only where an element's atoms differ by 0.05 e or more.", "A Bader charge is not an oxidation state: in a salt it's usually smaller, and in an alloy it also counts how the atoms share the space.", "Our own script averages the atoms' charges, and gives any maximum of the density on a bond between two like atoms of a non-metal or metalloid to those atoms.", "Electrons between the atoms, as in an electride, count as an atom's unless the density has a maximum there.", "The remaining notes are on the crystal's structure and ground state.", "r²SCAN can give a metal moments that are too large, or that the real one lacks, and can choose the wrong order."], "caution": "The crystal's structure or ground state is in some doubt; see the notes after the results.", "structure": {"cell": {"a": 4.545, "b": 6.422, "c": 13.662}, "sites": [["Nb", "4g", 0, 0.2516, 0], ["Nb", "8l", 0, 0.2492, 0.3325], ["V", "2b", 0, 0.5, 0.5], ["Mo", "2c", 0.5, 0.5, 0], ["Mo", "4i", 0, 0, 0.164], ["Mo", "4j", 0.5, 0, 0.3329]], "relaxed_in": "r²SCAN", "starting_structure": "a calculated one from the Alexandria database"}, "values": {"mean_charges_e": {"Nb": 0.49, "V": 0.36, "Mo": -0.66}, "charges_of_unlike_sites_e": {"Nb1": 0.44, "Nb2": 0.51, "Mo1": -0.7, "Mo2": -0.71, "Mo3": -0.58}, "mean_basin_volumes_Å3": {"Nb": 15.6, "V": 13.1, "Mo": 18.6}}, "ground_state": {"method": "r²SCAN", "program": "our DFT code", "energy_above_hull_meV_per_atom": 15, "magnetic_order": "antiferromagnetic"}, "notes_on_the_results": {"notes": ["The remaining notes are on the crystal's structure and ground state.", "In its magnetic order, a distortion strains the crystal by up to 0.3%, which is averaged out in the structure that is given."]}, "run_times": {"this_property": ["Our DFT code, r²SCAN single point with Bader charges (24 atoms, 288 k-points, spin-polarised): 2.1 min on 16 vCPUs (AMD EPYC)."]}}